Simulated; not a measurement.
{"formula": "ZrO2", "space_group": "Pnma", "property": "infrared spectrum", "method": {"name": "r²SCAN, from the harmonic vibrations at Γ and the Born charges", "program": "dft", "known_error": "In our tests of r²SCAN on 200 measured infrared and Raman lines of 41 crystals, half of the frequencies were within 1.6% and nine in ten within 7%, soft ones worst, but no intensity was compared with a measurement."}, "notes": ["By symmetry, the optical modes are 6Ag + 3B1g + 6B2g + 3B3g, seen in Raman spectra alone; 5B1u + 2B2u + 5B3u, seen in infrared spectra alone; and 3Au, seen in neither.", "Only a few kinds of bond are examined in naming a mode's motion, so it may also stretch others.", "The lines are at their harmonic, transverse frequencies. Stability away from Γ wasn't calculated. Intensities are areas, averaged over directions and for a mole of the formula as it's written. A relative one has the largest as 100, and is null where symmetry forbids the line. Brackets give the direction of the field that is absorbed. Only the main shares of the kinetic energy are given.", "The remaining notes are on the crystal's structure and ground state.", "A real form can lie above another if it is made at high pressure or temperature. DFT can also misrank two forms, as r²SCAN puts rutile above anatase, and hcp Co above bcc.", "The gap in r²SCAN is typically 20 to 30% too narrow, by our tests."], "caution": "Some of these results are doubtful; see the notes after them.", "structure": {"cell": {"a": 7.677, "b": 3.446, "c": 5.418}, "sites": [["Zr", "4c", 0.1693, 0.25, 0.1446], ["O", "4c", 0.3565, 0.25, 0.8703], ["O", "4c", 0.3901, 0.25, 0.392]], "relaxed_in": "r²SCAN", "starting_structure": "a calculated one from the Alexandria database"}, "values": {"infrared_active_lines": 12, "strongest_line_cm-1": 306, "its_intensity_km_per_mol": 1050, "total_intensity_km_per_mol": 3380, "highest_polar_longitudinal_frequency_cm-1": 721, "lines": [{"frequency_cm-1": 101, "symmetry": "Ag", "relative_intensity": null, "raman_active": true, "kinetic_energy": "Zr 81%, O 19%"}, {"frequency_cm-1": 123, "symmetry": "B3g", "relative_intensity": null, "raman_active": true, "kinetic_energy": "Zr 92%"}, {"frequency_cm-1": 164, "symmetry": "Au", "relative_intensity": null, "raman_active": false, "kinetic_energy": "Zr 97%"}, {"frequency_cm-1": 167, "symmetry": "B1g", "relative_intensity": null, "raman_active": true, "kinetic_energy": "Zr 97%"}, {"frequency_cm-1": 195, "symmetry": "B3u (∥ a)", "relative_intensity": 1, "raman_active": false, "kinetic_energy": "O 81%, Zr 19%"}, {"frequency_cm-1": 199, "symmetry": "B2g", "relative_intensity": null, "raman_active": true, "kinetic_energy": "Zr 64%, O 36%"}, {"frequency_cm-1": 208, "symmetry": "Ag", "relative_intensity": null, "raman_active": true, "kinetic_energy": "Zr 92%"}, {"frequency_cm-1": 234, "symmetry": "B1u (∥ c)", "relative_intensity": 1, "raman_active": false, "kinetic_energy": "Zr 92%"}, {"frequency_cm-1": 290, "symmetry": "B2g", "relative_intensity": null, "raman_active": true, "kinetic_energy": "O 85%"}, {"frequency_cm-1": 306, "symmetry": "B2u (∥ b)", "relative_intensity": 100, "raman_active": false, "kinetic_energy": "O 76%, Zr 24%", "motion": "stretches Zr–O"}, {"frequency_cm-1": 316, "symmetry": "B3u (∥ a)", "relative_intensity": 31, "raman_active": false, "kinetic_energy": "Zr 62%, O 38%"}, {"frequency_cm-1": 331, "symmetry": "Ag", "relative_intensity": null, "raman_active": true, "kinetic_energy": "O 79%, Zr 21%"}, {"frequency_cm-1": 343, "symmetry": "B1u (∥ c)", "relative_intensity": 13, "raman_active": false, "kinetic_energy": "O 93%"}, {"frequency_cm-1": 348, "symmetry": "Au", "relative_intensity": null, "raman_active": false, "kinetic_energy": "O 99%"}, {"frequency_cm-1": 354, "symmetry": "B2g", "relative_intensity": null, "raman_active": true, "kinetic_energy": "Zr 97%"}, {"frequency_cm-1": 382, "symmetry": "B1u (∥ c)", "relative_intensity": 87, "raman_active": false, "kinetic_energy": "O 79%, Zr 21%", "motion": "stretches Zr–O"}, {"frequency_cm-1": 384, "symmetry": "B1g", "relative_intensity": null, "raman_active": true, "kinetic_energy": "O 98%", "motion": "stretches Zr–O"}, {"frequency_cm-1": 393, "symmetry": "B3g", "relative_intensity": null, "raman_active": true, "kinetic_energy": "O 93%", "motion": "stretches Zr–O"}, {"frequency_cm-1": 421, "symmetry": "B3u (∥ a)", "relative_intensity": 43, "raman_active": false, "kinetic_energy": "O 58%, Zr 42%"}, {"frequency_cm-1": 422, "symmetry": "Ag", "relative_intensity": null, "raman_active": true, "kinetic_energy": "O 97%"}, {"frequency_cm-1": 464, "symmetry": "Au", "relative_intensity": null, "raman_active": false, "kinetic_energy": "O 98%", "motion": "stretches Zr–O"}, {"frequency_cm-1": 486, "symmetry": "B3u (∥ a)", "relative_intensity": 25, "raman_active": false, "kinetic_energy": "O 98%", "motion": "stretches Zr–O"}, {"frequency_cm-1": 503, "symmetry": "B1g", "relative_intensity": null, "raman_active": true, "kinetic_energy": "O 99%", "motion": "stretches Zr–O"}, {"frequency_cm-1": 520, "symmetry": "Ag", "relative_intensity": null, "raman_active": true, "kinetic_energy": "O 98%"}, {"frequency_cm-1": 520, "symmetry": "B2g", "relative_intensity": null, "raman_active": true, "kinetic_energy": "O 83%, Zr 17%"}, {"frequency_cm-1": 527, "symmetry": "B2u (∥ b)", "relative_intensity": 13, "raman_active": false, "kinetic_energy": "O 98%", "motion": "stretches Zr–O"}, {"frequency_cm-1": 534, "symmetry": "B3g", "relative_intensity": null, "raman_active": true, "kinetic_energy": "O 98%", "motion": "stretches Zr–O"}, {"frequency_cm-1": 559, "symmetry": "B1u (∥ c)", "relative_intensity": 7, "raman_active": false, "kinetic_energy": "O 97%", "motion": "stretches Zr–O"}, {"frequency_cm-1": 579, "symmetry": "B2g", "relative_intensity": null, "raman_active": true, "kinetic_energy": "O 98%", "motion": "stretches Zr–O"}, {"frequency_cm-1": 602, "symmetry": "Ag", "relative_intensity": null, "raman_active": true, "kinetic_energy": "O 99%", "motion": "stretches Zr–O"}, {"frequency_cm-1": 654, "symmetry": "B1u (∥ c)", "relative_intensity": 0, "raman_active": false, "kinetic_energy": "O 97%", "motion": "stretches Zr–O"}, {"frequency_cm-1": 676, "symmetry": "B3u (∥ a)", "relative_intensity": 0, "raman_active": false, "kinetic_energy": "O 99%", "motion": "stretches Zr–O"}, {"frequency_cm-1": 710, "symmetry": "B2g", "relative_intensity": null, "raman_active": true, "kinetic_energy": "O 95%", "motion": "stretches Zr–O"}]}, "measured": ["Measured on ZrO2 (fluorite, Fm-3m): zone-centre LO phonon 680 cm⁻¹."], "ground_state": {"method": "r²SCAN", "program": "dft", "energy_above_hull_meV_per_atom": 27, "magnetic_order": "none"}, "notes_on_the_results": {"notes": ["The second strongest line, at 382 cm⁻¹, is 87% as strong as the strongest, so a small error could make them change places.", "The Born charges, as means over directions and each element's atoms, are 5.09 for Zr and −2.54 for O. A line's dipole needn't follow from the mean Born charges, since their principal values run from −3.26 to −1.29 for O.", "The remaining notes are on the crystal's structure and ground state.", "The crystal lies 27 meV per atom above another structure of this formula, a measured one (COD 2300296) in space group P2_1/c."]}, "run_times": {"this_property": ["r²SCAN DFPT Γ-point phonons, permittivity and Born charges with their ground state (12 atoms, 60 k-points, further k-points of its own for the field's response): 22 s on 16 vCPUs (Intel Xeon)."]}}